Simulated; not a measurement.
{"formula": "Ca3Ge4", "space_group": "P6_3/m", "property": "point defect", "of": {"defect": "In on Ge's site", "site": ["Ge", "6h", 0.3697, 0.0563, 0.25]}, "method": {"name": "r²SCAN supercell at one k-point, searched from several starting structures in PBEsol, corrected for its size, and set against HSE06's band edges", "program": "VASP 6.6.1, with our DFT code for the band edges and the permittivity, and pydefect 0.10.1 for the correction", "known_error": "Twenty-four acceptors' levels were 0.26 eV from measured ones on average, and mostly too deep; formation energies were 0.5 eV off for Schottky and Frenkel pairs, nearly all in halides, and a like calculation of neutral oxygen vacancies was 0.8 eV off."}, "caution": "Some of these results are doubtful; see the notes after them.", "structure": {"cell": {"a": 8.711, "c": 15.166}, "sites": [["Ca", "2a", 0, 0, 0.25], ["Ca", "2b", 0, 0, 0], ["Ca", "2c", "1/3", "2/3", 0.25], ["Ca", "12i", 0.0914, 0.4252, 0.5997], ["Ge", "2d", "2/3", "1/3", 0.25], ["Ge", "4f", "1/3", "2/3", 0.0526], ["Ge", "6h", 0.3697, 0.0563, 0.25], ["Ge", "12i", 0.0897, 0.3462, 0.1049]], "relaxed_in": "r²SCAN", "starting_structure": "a calculated one from the Materials Project"}, "values": {"host_band_gap_eV": 0.7, "stable_charges": [0, -1], "transition_levels": [{"charges": "0/-1", "above_valence_band_eV": 0.38, "below_conduction_band_eV": 0.32}], "formation_energy_with_fermi_level_at_valence_band_top_eV": {"+1": 0.85, "0": 0.78, "-1": 1.16}, "formation_energy_with_fermi_level_in_mid_gap_eV": 0.78, "growth_for_these_energies": {"favours_the_defect": "most", "chemical_potentials_from_elements_at_0_K_eV": {"In": -0.22, "Ge": -0.17}, "in_equilibrium_with": ["the phases into which the crystal would decompose, in its place", "solid CaGe₂ from the Materials Project", "solid CaIn₂ from the Materials Project"]}, "unpaired_electrons": {"0": 1, "-1": 0}, "capture_of_a_carrier": {"charge_before": -1, "captures": "hole", "zero_phonon_line_eV": 0.38, "relaxation_energy_eV": 0.09, "mean_phonon_energy_meV": null, "huang_rhys_factor": null, "classical_barrier_to_nonradiative_capture_eV": null, "emission_peak_if_radiative_eV": 0.3, "emission_width_at_300_K_eV": 0.16}}, "ground_state": {"method": "r²SCAN", "program": "our DFT code", "energy_above_hull_meV_per_atom": 13, "magnetic_order": "none"}, "notes_on_the_results": {"notes": ["Charges from +1 to −1 were calculated, in a supercell of 126 atoms whose images lie 15.1 Å apart. There, at one mean-value k-point, away from Γ, VASP relaxed eleven defect structures with PBEsol, and then, with r²SCAN, the best at each charge that the defect held. A relaxation stops, often at its first step in the second functional, once it is predicted to gain under 4 meV more in the first or 8 meV in the second, and that gain is counted. One that runs out of steps may have up to 50 meV left. The size correction (after Kumagai and Oba) uses a static permittivity of 26 to 30 by axis, from our DFT code's perturbation theory with r²SCAN. That functional gives this crystal a direct gap of only 0.53 eV, so the permittivity is a rough one, from a coarse k-mesh that avoids the points of high symmetry. Of three sites it is on the one that is lowest at a charge of −1, by 0.01 and 0.50 eV in PBEsol. Its other charges were started only there, and on another site its levels may differ. Of the four sites that Ge has, only three were calculated.", "Aligned by the mean electrostatic potential, HSE06's valence-band top lies 0.10 eV below r²SCAN's, and its conduction-band bottom 0.12 eV above r²SCAN's, whose gap is 0.48 eV with the supercell's settings. Unless it is said below, a deep level stays put while those edges move, so its depth changes by that edge's shift.", "No positive state was found to be stable in the gap (though the crossing (+1/0) lies only 0.07 eV inside the valence band).", "At a charge of −1, it has 3 Ge at 2.60 to 2.66 Å and 1 Ca at 3.07 Å, where Ge had 3 Ge at 2.49 Å and 1 Ca at 3.01 Å. At a charge of 0, with one unpaired electron and 30% of the atoms' spin on one In, it has 3 Ge at 2.59 to 2.65 Å and 1 Ca at 3.17 Å, where Ge had 3 Ge at 2.49 Å and 1 Ca at 3.01 Å.", "These energies put the crystal 13 meV per atom above its competing phases of other formulas, which is within the functional's error, so it is taken as level with them, which narrows the chemical potentials' range or fixes them.", "At a charge of −1 the defect can capture a hole from the valence-band top, which frees 0.38 eV. The atoms then move, by 2.1 amu^½ Å in mass-weighted distance, and give 0.09 eV to phonons, so the emission peaks at 0.30 eV. They relax too little within the cell for the phonons' energy to be told from noise, but by a classical estimate the band is 0.16 eV wide at half its height at 300 K. As it came, that energy is 15 meV, for a Huang–Rhys factor of 5.8, which is only for information. The two states' parabolas cross 0.25 eV up, which is the classical barrier to capture without light. Any error in HSE06's gap passes into these energies. With so little relaxation the barrier can't be told from noise either. In our tests in GaN, this method's emission peaks were 0.15 to 0.9 eV too low.", "At a charge of +1, where it isn't stable, the last carriers may be the band's own, which only so small a cell holds near the defect. Only the nearest neighbours are listed, so longer bonds may be left out.", "The remaining notes are on the crystal's structure and ground state.", "Learned potentials relaxed some other structures of this formula and put them higher, and DFT didn't calculate them, so one may still be lower.", "In r²SCAN, a gap as narrow as this crystal's is often half the real one, or less."]}, "run_times": {"this_property": ["Our DFT code, r²SCAN single point (42 atoms, 18 k-points): 36 s on 4 vCPUs (Intel Xeon).", "Our DFT code, HSE06 single point with band energies (42 atoms, 2×2×2 k-mesh, bands at 3 k-points): 6.2 min on 32 vCPUs (Intel Xeon).", "Our DFT code, r²SCAN single point with band energies (42 atoms, 32 k-points, bands at 4 k-points): 17 s on 16 vCPUs (AMD EPYC).", "Our DFT code, r²SCAN DFPT permittivity and Born charges with their ground state (42 atoms, 18 k-points): 22 min on 16 vCPUs (AMD EPYC).", "Our DFT code, r²SCAN DFPT Γ-point phonons with their ground state (42 atoms, 18 k-points): 5.1 h on 16 vCPUs (AMD EPYC).", "pydefect, finite-size charge corrections, 11 runs: 2 to 3 s each on 4 vCPUs (AMD EPYC), summing to 31 s.", "Its runs, timed or not, include those on the perfect crystal, and any on an element, but not those behind its hull of competing phases."]}}